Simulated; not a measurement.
{"formula": "HfZrW4", "space_group": "F-43m", "property": "orbital make-up of the electronic states", "method": {"name": "r²SCAN, with Löwdin's projections of the states", "program": "our DFT code", "known_error": "In our tests on 61 crystals, our DFT code and VASP agreed within 0.05 eV on a centre and 1 point on a share nine times in ten, but another choice of orbitals often changes a share by 10 to 60% of itself, and typically moves a centre by 0.1 eV, or by 0.3 for an early metal's d and 0.7 for a metal's p."}, "notes": ["Our DFT code projects the states on free atoms' orbitals, made orthogonal by Löwdin's method, and our own script averages over energy, so counts and shares are approximate.", "A shell's centre is the mean energy of the middle 80% of its filled states, over all its element's atoms, and its marks are the means around their 10% and 90% points. Its count includes its share of the bonds, so a formally empty shell has one too.", "Energies are from the Fermi level, and states are counted down to −17 eV. A shell may have gaps between its marks, so its centre is a mean and needn't be a level. Weight in a distant band can pull a mark far out, and the centre too.", "Densities of states are of both spins, and are converged to about 5%, except beside narrow peaks and in dips. Those at the Fermi level are averaged over about 0.1 eV, so beside a steep edge they take in its tail.", "The rest of the states lies in shells that aren't named, such as most elements' outer s, or in no orbital, as between the atoms. Most metals' empty p shells aren't projected on, so their neighbours' counts and shares take in part of that weight.", "These states are calculated without spin–orbit coupling, which would split Hf 5d and W 5d."], "values": {"filled_shells": {"Hf 5d": {"electrons_per_atom": 2.9, "centre_eV": -1.77, "lower_mark_eV": -4.2, "upper_mark_eV": -0.5}, "Zr 4d": {"electrons_per_atom": 3.0, "centre_eV": -1.74, "lower_mark_eV": -4.3, "upper_mark_eV": -0.6}, "W 5d": {"electrons_per_atom": 5.0, "centre_eV": -2.36, "lower_mark_eV": -4.4, "upper_mark_eV": -0.9}}, "states_at_the_fermi_level_per_eV_per_atom": 0.37, "mean_states_per_eV_per_atom_in_ranges_from_the_fermi_level": {"−1.5 to 0 eV": 1.15, "−0.3 to 0 eV": 0.45, "0 to 0.3 eV": 0.36, "0 to 1.5 eV": 0.7}, "shares_at_the_fermi_level_percent": {"W 5d": 60, "Zr 4d": 13, "Hf 5d": 13, "the rest": 14}, "states_at_the_fermi_level_per_eV_per_atom_of_its_element": {"Hf 5d": 0.29, "Zr 4d": 0.3, "W 5d": 0.34}}, "structure": {"cell": {"a": 7.609}, "sites": [["Hf", "4a", 0, 0, 0], ["Zr", "4c", 0.25, 0.25, 0.25], ["W", "16e", 0.625, 0.625, 0.625]], "relaxed_in": "r²SCAN", "starting_structure": "a calculated one from the Materials Project"}, "ground_state": {"method": "r²SCAN", "program": "our DFT code", "energy_above_hull_meV_per_atom": 0, "magnetic_order": "none"}, "notes_on_the_results": {"notes": ["Within 1.5 eV of the Fermi level the density of states, per eV and atom and averaged over about 0.1 eV, is highest (1.78) at −1.25 eV. It stays above half of that from −2.68 to −0.58 eV, which reaches beyond those 1.5 eV. Within 1.5 eV of the Fermi level it is lowest (0.35) at +0.15 eV."]}, "run_times": {"this_property": ["Our DFT code, r²SCAN single point with density of states (6 atoms, 8×8×8 k-mesh, 15×15×15 k-mesh for the density of states): 31 s on 4 vCPUs (AMD EPYC)."]}}